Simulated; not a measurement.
{"formula": "Pd6PtAu", "space_group": "P4/mmm", "property": "magnetic moments under pressure", "method": {"name": "r²SCAN, from cells of slightly less and more volume with the shape and atoms relaxed, at 0 K", "program": "dft", "known_error": "In our tests of r²SCAN on three strongly magnetic metals, the net moment's fall with pressure was within 12% of the measured one in two of them, but three times too small in YFe₂, and in 29 crystals whose d ln m/d ln V was 1 or more, another meta-GGA found no magnetic order in half, and typically differed by a factor of two in the rest."}, "notes": ["The values leave out spin–orbit coupling.", "The remaining notes are on the crystal's structure and ground state.", "The magnetic orders were compared without spin–orbit coupling, which is strong on Pt, and can change which is lowest."], "caution": "The crystal's structure or ground state is in some doubt; see the notes after the results.", "values": {"log_moment_slope_with_log_volume": 1.16, "hydrostatic_bulk_modulus_GPa": 188}, "structure": {"cell": {"a": 3.94, "c": 7.888}, "sites": [["Pd", "1a", 0, 0, 0], ["Pd", "1b", 0, 0, 0.5], ["Pd", "4i", 0, 0.5, 0.2454], ["Pt", "1c", 0.5, 0.5, 0], ["Au", "1d", 0.5, 0.5, 0.5]], "relaxed_in": "r²SCAN", "starting_structure": "a calculated one from the Alexandria database"}, "ground_state": {"method": "r²SCAN", "program": "dft", "energy_above_hull_meV_per_atom": 7, "magnetic_order": "ferromagnetic"}, "notes_on_the_results": {"notes": ["With 2% less and more volume (steps of 0.02 in ln V), and the shape and atoms relaxed, in the same magnetic order, the pressure changes by +3.97 and −3.55 GPa, which is a bulk modulus of 188 GPa. Each 1% of volume changes a by 0.34% and c by 0.32%.", "The integral of the spin density's size, which is 0.35 μB per atom, changes by −2.50% when squeezed and by +2.14% when stretched, so d ln m/d ln V is 1.16. The net moment changes by −0.056 and +0.046 μB per formula unit.", "The remaining notes are on the crystal's structure and ground state.", "DFT often gives a metal weak moments that the real one lacks, so this one's may not be real."]}, "run_times": {"this_property": ["r²SCAN relaxation in a fixed cell, 7 runs (8 atoms, 810 k-points, spin-polarised): from 11 s (1 step) to 27 s (3 steps) on 16 vCPUs (AMD EPYC), summing to 2.3 min."]}}